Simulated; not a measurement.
{"material": "Nb₃Sn on AlSb(110)", "family": "metallic compounds on III–V and II–VI semiconductors", "design": {"semiconductor": "AlSb", "face": "(110)", "contact": "Nb3Sn"}, "name": "Nb₃Sn on AlSb(110)", "semiconductor": "AlSb", "semiconductor_face": "(110)", "contact": "Nb3Sn", "contact_structure": "relaxed from COD 1523423", "contact_space_group": "Pm-3n", "spin": "none, so any magnetic order is left out", "terminating_element": null, "segregated_element": null, "method": "Periodic cells of alternating semiconductor and contact, each with two interfaces and its own orientation of the contact, which takes the strain. The learned potential PET-MAD chose each cell's endings and arrangement. Our DFT code then relaxed all but the semiconductor's middle in r²SCAN (PAW, 480 eV). A barrier joins r²SCAN's Fermi level to the bulk's HSE06 band edges through the electrostatic potential in that middle, with spin–orbit coupling in the valence edge. It and the interface energy are means of the cell's two interfaces. The interface energy is against the bulk semiconductor and the strained contact, whose strain energy is the learned potential's, at the chemical potentials given, which are in the middle of any range that is left free, and against the pure element for any added atoms. That with no reservoir has each cell at the potentials that favour it least, of those that the two crystals allow. A relaxation has settled once its forces are under 0.12 eV/Å and the next step promises under 0.03 eV, or once they are under 0.35 eV/Å and two steps have gained under 0.03 eV.", "check_against_measurements": {"summary": "This method failed its comparison with measurements on such contacts. Against 47 published barriers of cleanly laid contacts on III–V crystals, nearly all pure metals and two on an antimony-covered face, it was 0.30 eV off (root mean square), and 0.19 eV too low on average. The difference between two contacts on one crystal was 0.22 eV off, which is worse than the 0.17 eV of predicting none, though the difference between two semiconductors under one metal did beat that. These compounds, the ordered alloys and interface energies are unchecked. So these values are this method's, and aren't known to be a real contact's.", "properties": {}}, "notes": ["with one cell, the barrier is that of the arrangement found, and another search could give a different one", "every interface is clean and at 0 K; the search lets the outer 3 to 4 Å of each crystal mix, which for a reactive metal can take up most or all of the contact, as that may be only 11 Å thick", "the search is short and can miss the lowest arrangement, and the barriers have no image lowering or band bending", "the k-mesh is shifted to leave out the zone's centre, so states at a band's very edge aren't sampled; a negative barrier means that the Fermi level lies in the band, and its size is rough", "VASP supplied the band edges' small steps from the k-mesh to the true extrema, and the spin–orbit shift"], "electron_barrier_eV": 0.81, "hole_barrier_eV": 0.76, "hse06_band_gap_eV": 1.57, "interface_energy_J_per_m2": 0.88, "interface_energy_with_no_reservoir_J_per_m2": 1.01, "values_are": "means over the cells", "cells_without_a_result": 0, "barrier_standard_error_eV": 0.18, "barrier_standard_error_is": "from the difference between a cell's two interfaces", "chemical_potentials_against_the_elements_eV": {"Al": -0.27, "Sb": -0.27, "Nb": -0.17, "Sn": -0.51}, "cells": [{"contact_face": "(110)", "contact_strains_percent": [0.9, 0.9], "area_angstrom2": 81.0, "formula": "Al39Nb42Sb38Sn12", "electron_barrier_eV": 0.81, "hole_barrier_eV": 0.76, "interface_energy_J_per_m2": 0.88, "rough_electron_barriers_at_the_semiconductors_upper_and_lower_faces_from_the_field_in_its_middle_eV": [0.99, 0.63], "k_mesh": [4, 4, 1], "largest_force_eV_per_angstrom": 0.054, "relaxation_settled": true, "thickest_mixed_layer_angstrom": 0.0, "contact_atoms": 54, "contact_atoms_over_3.6_angstrom_from_the_semiconductors": 31, "structure_from_the_learned_potential": {"lattice_angstrom": [[4.37, 6.18, 0.0], [-8.74, 6.18, 0.0], [2.283, 1.641, 39.562]], "species": ["Sn", "Sn", "Sn", "Sn", "Nb", "Nb", "Nb", "Nb", "Nb", "Nb", "Nb", "Nb", "Nb", "Nb", "Sb", "Sb", "Al", "Al", "Sb", "Al", "Sb", "Al", "Al", "Sb", "Al", "Al", "Sb", "Sb", "Sb", "Al", "Sb", "Sb", "Al", "Al", "Al", "Sb", "Al", "Al", "Al", "Sb", "Sb", "Sb", "Al", "Al", "Al", "Sb", "Sb", "Sb", "Al", "Al", "Al", "Sb", "Sb", "Sb", "Al", "Al", "Al", "Sb", "Sb", "Sb", "Al", "Al", "Al", "Sb", "Sb", "Sb", "Al", "Al", "Al", "Sb", "Sb", "Sb", "Sb", "Sb", "Sb", "Al", "Al", "Al", "Al", "Al", "Al", "Sb", "Sb", "Sb", "Sb", "Sb", "Al", "Sb", "Al", "Al", "Al", "Nb", "Nb", "Nb", "Nb", "Nb", "Nb", "Nb", "Nb", "Sn", "Sn", "Sn", "Sn", "Nb", "Nb", "Nb", "Nb", "Nb", "Nb", "Nb", "Nb", "Nb", "Nb", "Nb", "Nb", "Sn", "Sn", "Sn", "Sn", "Nb", "Nb", "Nb", "Nb", "Nb", "Nb", "Nb", "Nb", "Nb", "Nb", "Nb", "Nb"], "cartesian_positions_angstrom": [[-4.524, 9.84, -16.854], [-4.493, 5.254, -16.774], [-0.119, 2.153, -16.776], [-0.14, 6.803, -16.693], [2.632, 6.056, -15.828], [-7.246, 6.012, -15.78], [-2.85, 2.888, -15.803], [-1.933, 9.002, -15.484], [-0.125, 4.453, -14.909], [-6.676, 9.087, -14.916], [-2.316, 5.98, -14.83], [-4.44, 7.578, -14.8], [-0.457, 1.398, -13.977], [0.413, 7.495, -13.896], [-4.282, 10.58, -13.904], [-4.645, 4.346, -13.849], [1.891, 5.295, -13.316], [-2.063, 3.464, -13.27], [-2.122, 7.982, -12.515], [-0.681, 5.547, -12.355], [-6.538, 7.804, -12.353], [-4.206, 6.246, -12.067], [-8.614, 6.082, -11.76], [2.115, 7.551, -11.558], [-6.579, 9.225, -9.991], [-2.134, 9.255, -9.943], [-0.005, 4.638, -9.886], [-4.355, 4.702, -9.841], [-4.352, 10.704, -9.684], [-2.173, 3.164, -9.589], [-2.156, 7.722, -7.721], [-6.568, 7.764, -7.718], [-0.003, 6.149, -7.658], [-4.389, 6.216, -7.623], [-8.714, 6.192, -7.587], [2.176, 7.67, -7.554], [-2.185, 9.27, -5.463], [-6.555, 9.27, -5.463], [-2.185, 3.09, -5.463], [-4.37, 4.635, -5.463], [-4.37, 10.816, -5.463], [0.0, 4.635, -5.463], [-4.37, 6.18, -3.278], [-4.37, 12.361, -3.278], [0.0, 6.18, -3.278], [-2.185, 7.725, -3.278], [-6.555, 7.725, -3.278], [2.185, 7.725, -3.278], [-2.185, 9.27, -1.092], [-6.555, 9.27, -1.092], [-2.185, 3.09, -1.092], [-4.37, 4.635, -1.092], [-4.37, 10.816, -1.092], [0.0, 4.635, -1.092], [-4.37, 6.18, 1.092], [-8.74, 6.18, 1.092], [0.0, 6.18, 1.092], [-2.185, 7.725, 1.092], [-6.555, 7.725, 1.092], [2.185, 7.725, 1.092], [-2.185, 9.27, 3.278], [-6.555, 9.27, 3.278], [-2.185, 3.09, 3.278], [-4.37, 4.635, 3.278], [-4.37, 10.816, 3.278], [0.0, 4.635, 3.278], [-4.37, 6.18, 5.463], [-8.74, 6.18, 5.463], [0.0, 6.18, 5.463], [-2.185, 7.725, 5.463], [-6.555, 7.725, 5.463], [2.185, 7.725, 5.463], [-0.005, 4.554, 7.564], [-4.366, 10.785, 7.602], [-4.376, 4.637, 7.62], [-2.176, 9.282, 7.618], [-2.219, 3.064, 7.692], [-6.536, 9.222, 7.741], [0.023, 6.259, 9.566], [0.021, 0.169, 9.58], [-4.449, 6.225, 9.763], [-2.219, 7.722, 9.814], [-2.199, 1.575, 9.925], [-6.543, 7.84, 10.106], [-4.089, 4.351, 11.699], [-0.198, 4.835, 11.791], [-2.161, 9.488, 11.924], [-3.964, 11.429, 11.972], [-2.471, 1.812, 12.74], [2.348, 4.228, 12.793], [-1.801, 7.11, 12.842], [-6.666, 7.573, 13.306], [-2.229, 4.543, 13.771], [0.011, 2.862, 13.786], [-4.414, 6.322, 13.8], [-3.824, 9.128, 14.179], [-0.518, 9.14, 14.237], [0.566, 6.136, 14.324], [3.645, 6.14, 14.404], [-6.646, 5.267, 15.305], [2.21, 3.77, 15.474], [-2.26, 2.228, 15.55], [-2.146, 6.91, 15.55], [-3.894, 4.566, 16.27], [-0.536, 4.548, 16.282], [-4.932, 7.648, 16.248], [0.523, 1.444, 16.288], [-4.38, 10.75, 17.221], [-0.025, 7.656, 17.294], [2.164, 6.091, 17.268], [-2.204, 9.225, 17.233], [-1.663, 3.027, 18.25], [-6.034, 6.09, 18.148], [1.594, 3.006, 18.209], [-2.777, 6.07, 18.23], [-0.033, 5.33, 19.14], [-4.4, 8.399, 19.081], [-0.019, 0.694, 19.111], [-4.398, 3.796, 19.137], [1.609, 7.651, 20.053], [-2.78, 10.705, 19.976], [2.722, 4.559, 20.008], [-1.657, 7.68, 20.015], [-6.563, 7.65, 20.978], [-2.225, 4.564, 21.028], [-0.037, 3.004, 20.989], [-4.393, 6.114, 21.019], [0.516, 6.146, 21.953], [-3.855, 9.157, 21.924], [3.778, 6.104, 21.91], [-0.558, 9.212, 21.978]]}, "structure_relaxed_in_r2scan": {"lattice_angstrom": [[4.37, 6.18, 0.0], [-8.74, 6.18, 0.0], [2.303, 1.615, 39.503]], "species": ["Sn", "Sn", "Sn", "Sn", "Nb", "Nb", "Nb", "Nb", "Nb", "Nb", "Nb", "Nb", "Nb", "Nb", "Sb", "Sb", "Al", "Al", "Sb", "Al", "Sb", "Al", "Al", "Sb", "Al", "Al", "Sb", "Sb", "Sb", "Al", "Sb", "Sb", "Al", "Al", "Al", "Sb", "Al", "Al", "Al", "Sb", "Sb", "Sb", "Al", "Al", "Al", "Sb", "Sb", "Sb", "Al", "Al", "Al", "Sb", "Sb", "Sb", "Al", "Al", "Al", "Sb", "Sb", "Sb", "Al", "Al", "Al", "Sb", "Sb", "Sb", "Al", "Al", "Al", "Sb", "Sb", "Sb", "Sb", "Sb", "Sb", "Al", "Al", "Al", "Al", "Al", "Al", "Sb", "Sb", "Sb", "Sb", "Sb", "Al", "Sb", "Al", "Al", "Al", "Nb", "Nb", "Nb", "Nb", "Nb", "Nb", "Nb", "Nb", "Sn", "Sn", "Sn", "Sn", "Nb", "Nb", "Nb", "Nb", "Nb", "Nb", "Nb", "Nb", "Nb", "Nb", "Nb", "Nb", "Sn", "Sn", "Sn", "Sn", "Nb", "Nb", "Nb", "Nb", "Nb", "Nb", "Nb", "Nb", "Nb", "Nb", "Nb", "Nb"], "cartesian_positions_angstrom": [[-4.54, 9.855, -16.87], [-4.498, 5.264, -16.783], [-0.127, 2.171, -16.774], [-0.16, 6.828, -16.684], [2.604, 6.115, -15.795], [-7.265, 6.0, -15.838], [-2.838, 2.887, -15.778], [-1.96, 8.99, -15.468], [-0.115, 4.454, -14.896], [-6.688, 9.138, -14.898], [-2.325, 5.967, -14.842], [-4.457, 7.577, -14.835], [-0.438, 1.42, -13.973], [0.396, 7.511, -13.887], [-4.269, 10.602, -13.92], [-4.635, 4.36, -13.862], [1.9, 5.309, -13.327], [-2.053, 3.483, -13.242], [-2.129, 7.935, -12.466], [-0.67, 5.528, -12.342], [-6.525, 7.761, -12.357], [-4.197, 6.22, -12.06], [-8.628, 6.069, -11.742], [2.121, 7.538, -11.549], [-6.587, 9.209, -10.018], [-2.129, 9.229, -9.952], [-0.003, 4.647, -9.878], [-4.37, 4.702, -9.832], [-4.353, 10.683, -9.681], [-2.181, 3.189, -9.619], [-2.168, 7.72, -7.708], [-6.574, 7.766, -7.711], [-0.001, 6.161, -7.658], [-4.398, 6.211, -7.63], [-8.724, 6.189, -7.603], [2.176, 7.694, -7.572], [-2.185, 9.27, -5.463], [-6.555, 9.27, -5.463], [-2.185, 3.09, -5.463], [-4.37, 4.635, -5.463], [-4.37, 10.816, -5.463], [0.0, 4.635, -5.463], [-4.37, 6.18, -3.278], [-4.37, 12.361, -3.278], [0.0, 6.18, -3.278], [-2.185, 7.725, -3.278], [-6.555, 7.725, -3.278], [2.185, 7.725, -3.278], [-2.185, 9.27, -1.092], [-6.555, 9.27, -1.092], [-2.185, 3.09, -1.092], [-4.37, 4.635, -1.092], [-4.37, 10.816, -1.092], [0.0, 4.635, -1.092], [-4.37, 6.18, 1.092], [-8.74, 6.18, 1.092], [0.0, 6.18, 1.092], [-2.185, 7.725, 1.092], [-6.555, 7.725, 1.092], [2.185, 7.725, 1.092], [-2.185, 9.27, 3.278], [-6.555, 9.27, 3.278], [-2.185, 3.09, 3.278], [-4.37, 4.635, 3.278], [-4.37, 10.816, 3.278], [0.0, 4.635, 3.278], [-4.37, 6.18, 5.463], [-8.74, 6.18, 5.463], [0.0, 6.18, 5.463], [-2.185, 7.725, 5.463], [-6.555, 7.725, 5.463], [2.185, 7.725, 5.463], [-0.012, 4.562, 7.57], [-4.386, 10.791, 7.603], [-4.38, 4.653, 7.625], [-2.185, 9.304, 7.609], [-2.225, 3.072, 7.697], [-6.547, 9.218, 7.754], [-0.003, 6.27, 9.574], [0.001, 0.151, 9.612], [-4.477, 6.236, 9.779], [-2.243, 7.745, 9.797], [-2.219, 1.568, 9.925], [-6.577, 7.844, 10.108], [-4.084, 4.366, 11.691], [-0.194, 4.861, 11.824], [-2.145, 9.476, 11.932], [-3.896, 11.45, 12.028], [-2.407, 1.788, 12.743], [2.412, 4.189, 12.824], [-1.806, 7.104, 12.853], [-6.675, 7.54, 13.292], [-2.227, 4.551, 13.771], [0.067, 2.868, 13.744], [-4.451, 6.322, 13.785], [-3.82, 9.169, 14.206], [-0.486, 9.127, 14.231], [0.59, 6.162, 14.332], [3.636, 6.109, 14.477], [-6.624, 5.26, 15.351], [2.195, 3.757, 15.501], [-2.243, 2.23, 15.537], [-2.144, 6.935, 15.543], [-3.868, 4.568, 16.237], [-0.531, 4.568, 16.272], [-4.937, 7.62, 16.227], [0.519, 1.457, 16.256], [-4.389, 10.748, 17.215], [-0.012, 7.652, 17.304], [2.177, 6.091, 17.257], [-2.202, 9.216, 17.272], [-1.645, 3.037, 18.228], [-6.005, 6.106, 18.164], [1.591, 2.989, 18.211], [-2.774, 6.064, 18.216], [-0.027, 5.33, 19.116], [-4.394, 8.396, 19.061], [-0.013, 0.685, 19.086], [-4.377, 3.8, 19.113], [1.631, 7.643, 20.02], [-2.783, 10.686, 19.922], [2.732, 4.565, 19.963], [-1.638, 7.7, 19.961], [-6.562, 7.648, 20.925], [-2.211, 4.557, 20.976], [-0.031, 2.992, 20.938], [-4.386, 6.103, 20.979], [0.523, 6.134, 21.918], [-3.835, 9.177, 21.911], [3.785, 6.11, 21.882], [-0.549, 9.183, 21.921]]}}], "notes_on_the_results": {"notes": ["the search could add or remove atoms at the chemical potentials given, as if from a reservoir, and the interface energy includes what that gained; had the two crystals been their only source, with pure elements left over, the same cells would give 1.01 J/m², or less if those elements reacted in turn"]}, "run_times": ["structure search with the learned potential PET-MAD (131 atoms): 526 s on 16 vCPUs (Intel Xeon).", "r²SCAN relaxation in our DFT code (131 atoms): 178 s on 16 vCPUs (AMD EPYC).", "r²SCAN single point in our DFT code (131 atoms): 1,333 s on 16 vCPUs (AMD EPYC)."]}